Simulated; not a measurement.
{"formula": "Zr3Ir2", "space_group": "P-3m1", "property": "electric field gradients and quadrupole couplings", "method": {"name": "r²SCAN", "program": "dft", "known_error": "These runs use's own PAW data, which differ from the ground state's."}, "notes": ["The gradients are for atoms at rest. Vzz is the tensor's principal value of largest size. A coupling is the size of eQVzz/h, for the isotope's tabulated quadrupole moment Q (Stone, IAEA, INDC(NDS)-0833, 2021). A site's number counts its element's sites in the structure's order.", "Spin–orbit coupling is left out, which can move the gradients at and beside Ir. In our tests it moved some heavy elements' by next to nothing, and Bi's in Bi₂Se₃ by over half."], "caution": "Some of these results are doubtful; see the notes after them.", "structure": {"cell": {"a": 4.554, "c": 5.703}, "sites": [["Zr", "1a", 0, 0, 0], ["Zr", "2d", "1/3", "2/3", 0.3422], ["Ir", "2d", "1/3", "2/3", 0.8275]], "relaxed_in": "r²SCAN", "starting_structure": "a calculated one from the Alexandria database"}, "values": {"sites": {"Zr1": {"Vzz_1e21_V_per_m2": 11.9, "asymmetry": 0.0, "isotope": "91Zr", "quadrupole_coupling_size_MHz": 50.4, "highest_NQR_line_MHz": 15.1}, "Zr2": {"Vzz_1e21_V_per_m2": -6.89, "asymmetry": 0.0, "isotope": "91Zr", "quadrupole_coupling_size_MHz": 29.3, "highest_NQR_line_MHz": 8.8}, "Ir": {"Vzz_1e21_V_per_m2": 1.27, "asymmetry": 0.0, "Vzz_axis": "along c (towards a neighbouring Zr)", "isotope": "191Ir", "quadrupole_coupling_size_MHz": 25.1, "highest_NQR_line_MHz": 12.6}}}, "ground_state": {"method": "r²SCAN", "program": "dft", "energy_above_hull_meV_per_atom": 51, "magnetic_order": "none"}, "notes_on_the_results": {"notes": ["By Löwdin's projections in the DFT code, Ir's d orbitals hold 7.98 electrons, and dxy + dx²−y² − (dxz + dyz)/2 − dz² is −0.01, with z along the axis of Vzz. These counts move charge from anions to cations, so they compare only between sites with like neighbours, and to about 0.03 electron. A positive imbalance makes Vzz more positive, but uneven p orbitals, which aren't counted, often outweigh it.", "The gradient at Ir is less sure than the known error says.", "At Zr1 and Zr2, a coarser mesh of k-points may change the gradient by up to a quarter, or by 0.04 × 10²¹ V/m² where it is small.", "The remaining notes are on the crystal's structure and ground state.", "Another structure of this formula, one built by analogy with a form of Ho₃Ir₂, in space group I4/mcm, lies 36 meV per atom below the crystal."]}, "run_times": {"this_property": ["r²SCAN single point with electric field gradients (5 atoms, 3,888 k-points): 73 s on 4 vCPUs (Intel Xeon).", "r²SCAN single point with electric field gradients on a coarser k-mesh as a check (5 atoms, 2,112 k-points): 34 s on 4 vCPUs (Intel Xeon).", "r²SCAN single point (5 atoms, 972 k-points): 11 s on 4 vCPUs (AMD EPYC).", "Together these used 7.9 vCPU-minutes."]}}